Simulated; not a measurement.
{"property": "XPS core-level shifts at a defect", "host": "rock-salt MgO", "formula": "MgO", "space_group": "Fm-3m", "defect": "B on a site of Mg next to Ti on a site of Mg", "symbol": "B_Mg–Ti_Mg(+3)", "charge": 3, "series": ["Core-level shifts of Ti in rock-salt MgO", "Core-level shifts of B in rock-salt MgO", "Core-level shifts of the host's atoms around a guest on a site of Mg next to Ti on a site of Mg in rock-salt MgO"], "method": "Every value is calculated by DFT, and not measured, in the plane-wave PAW program VASP 6.6.1. The cell has 160 sites, on a lattice from r²SCAN in our DFT code, with one mean-value k-point, a cutoff of 410 eV and the PAW files B_GW, Mg_GW, O and Ti_sv. The start is the lowest state of this charge in an earlier search of many sites, shapes and spins, in r²SCAN and HSE06. Its relaxation is in the meta-GGA r²SCAN, as a closed shell. That state's bonds, charges and core levels are used to choose at most three atoms, within 5.5 Å of the defect. On that structure, r²SCAN, the screened hybrid HSE06 and the GGA PBEsol give each one's binding energy as the difference of two total energies (ΔSCF), without and with a whole core hole. Its electron leaves the cell, the valence electrons relax, and the atoms and the other core electrons are held. The hole has no spin, and there is no spin–orbit coupling. Such an energy holds a constant of the PAW file, so only its shift is given, from a reference in the same supercell. Our own code aligns each cell with the perfect one by its far atoms' core levels, and takes out the potential of a charged defect's images, as Kumagai and Oba's point charges (Phys. Rev. B 89, 195205) in the crystal's calculated static permittivity. Bader charges are from critic2, with the smooth valence density summed in the whole density's basins, so they can differ from all-electron ones. The warm-ups start from neutral atoms' density, which in a charged cell draws a harmless warning from VASP's mixer (BRMIX).", "definitions": "A positive shift is to a higher binding energy. It's that between two peaks of one sample, with one Fermi level, in the limit of few defects. A defect that moves the Fermi level also moves all the peaks together, which isn't counted. A charged defect's own potential is counted, with no screening by free carriers or by a nearby defect of the other sign. The initial-state part is from the Kohn–Sham core level in the ground state, and the screening part is the rest, which is negative where the electrons screen the hole better than at the reference. The final state is the one that an SCF with a closed shell reached, and there are no satellites, widths or intensities. Few atoms lie beside a dilute defect, so a shift doesn't show that its peak could be seen. A small v is a vacancy.", "lab_check": "This method missed its lab check, whose mark was a mean miss of 25%. On 36 shifts of a host's atom with one or two known bonds changed, r²SCAN's mean miss was 0.63 eV, or 56% of the measured shifts' mean size (59% in HSE06 and 52% in PBEsol). Of the 34 that were measured at 0.3 eV or more, it gave 33 the right sign and 1 almost no shift, but it gave the smaller shift of Si–H in silicon the wrong sign. All are lines of O, C, Si, Ge or As, so no metal's line was checked, and none was measured at a lone defect in a bulk crystal. They are of the same bond at a surface, at an interface or in a film, where its strain, screening and charge differ. Our shift was too large in 13 of the 14 where our defect was charged (mostly O–H), and too small in 15 of the 22 where it was neutral. On 6 shifts between two forms of a guest, mostly in heavily doped or implanted samples, r²SCAN's mean miss was 2.55 eV (89%), with every sign right. Most of that miss is from two shifts in SiO₂ between forms of opposite charge, which it made about 2.5 times too large.", "known_error": "In our tests in r²SCAN, a cell about twice as large moved 35 shifts at 16 charged defects by a mean 0.02 eV (1.5% of their mean size) and at most 0.08, and 12 shifts at 6 neutral ones by a mean 0.04 eV (6%) and at most 0.15, at a deep defect in silicon. A cutoff of 600 eV with harder PAW files for the light elements moved 20 shifts by a mean 0.01 eV (0.7%). Like atoms' core levels in the perfect cells differ by up to 0.04 eV, and mostly by under 0.01, so a shift of under 0.1 eV means little. Searching 61 defects again, with three times the random moves, found a lower state at 7 of their 183 stable charges (4%).", "notes": ["In our test on one pair of gas molecules, the frozen core of this PAW file for B made the B 1s shift 7% larger than all-electron ΔSCF's in PySCF."], "lines": [{"line": "Ti 2p", "atom": "Ti1", "which": "the defect's own Ti", "neighbours_in_r²SCAN": "6 O at 1.92 to 2.08 Å", "Bader_charge_in_r²SCAN_e": 2.27, "against": "the line of Ti_Mg(+2) in the same crystal", "shift_eV": {"r²SCAN": 0.1, "HSE06": 0.05, "PBEsol": 0.12}, "agreement_between_methods": "The three methods don't settle the sign, as at least one is within 0.1 eV of zero. They span 0.07 eV.", "parts_in_r²SCAN_eV": {"initial_state": 0.02, "screening": 0.08}, "alignment_and_images_included_in_r²SCAN_eV": 0.28, "reference_sites_in_r²SCAN": [{"neighbours": "6 O at 1.99 Å", "Bader_charge_e": 2.27}]}, {"line": "B 1s", "atom": "B2", "which": "the defect's own B", "neighbours_in_r²SCAN": "3 O at 1.40 to 1.41 Å and 3 Mg at 2.44 Å", "Bader_charge_in_r²SCAN_e": 2.34, "against": "the line of B_Mg(+1) in the same crystal", "shift_eV": {"r²SCAN": 0.59, "HSE06": 0.56, "PBEsol": 0.59}, "agreement_between_methods": "The three methods agree on the sign. They span 0.03 eV, or 5% of their mean size.", "parts_in_r²SCAN_eV": {"initial_state": 0.55, "screening": 0.04}, "alignment_and_images_included_in_r²SCAN_eV": 0.72, "reference_sites_in_r²SCAN": [{"neighbours": "3 O at 1.41 Å and 3 Mg at 2.44 Å", "Bader_charge_e": 2.34}]}, {"line": "O 1s", "atom": "O6", "which": "the O whose bonds the defect changes most, or one of several such, which is on or near a site of its own, 1.9 Å from the nearest part of the defect", "neighbours_in_r²SCAN": "1 Ti at 1.92 Å and 4 Mg at 2.07 to 2.20 Å", "Bader_charge_in_r²SCAN_e": -1.44, "against": "the line of O in the perfect crystal", "shift_eV": {"r²SCAN": 1.29, "HSE06": 1.34, "PBEsol": 1.25}, "agreement_between_methods": "The three methods agree on the sign. They span 0.09 eV, or 7% of their mean size.", "parts_in_r²SCAN_eV": {"initial_state": 1.84, "screening": -0.55}, "alignment_and_images_included_in_r²SCAN_eV": 1.06, "reference_sites_in_r²SCAN": [{"neighbours": "6 Mg at 2.10 Å", "Bader_charge_e": -1.67}]}], "structure_in_r²SCAN": {"shape": "One Ti lies on a 6-fold site of Mg, with 6 O at 1.92 to 2.08 Å. One B lies 0.91 Å from a 6-fold site of Mg, with 3 O at 1.40 to 1.41 Å and 3 Mg at 2.44 Å. Those two atoms are 3.66 Å apart.", "largest_force_eV_per_Å": 0.02, "triplet_above_the_closed_shell_at_this_structure_and_k_point_eV": 4.12, "nearest_and_most_shifted_atoms": {"columns": "atom, x, y and z (Å from the defect's middle), Bader charge (e), and initial-state shift (eV; B 1s, Mg 2p, O 1s and Ti 2p) from its own site in the perfect crystal, or for one of the defect's own atoms from its reference", "rows": ["Ti1 -1.278 0.277 1.278 +2.27 +0.02", "B2 1.278 -0.277 -1.278 +2.34 +0.55", "O3 0.815 0.177 -2.521 -1.66 +2.84", "O4 2.523 0.176 -0.815 -1.66 +2.84", "O5 0.818 -1.526 -0.818 -1.66 +2.89", "O6 0.629 0.262 1.449 -1.44 +1.84", "O7 -1.451 0.262 -0.630 -1.44 +1.84", "O8 -1.341 2.258 1.339 -1.52 +1.99", "O9 -1.313 -1.739 1.312 -1.54 +2.02", "O10 -1.355 0.260 3.356 -1.56 +1.61", "O11 -3.357 0.259 1.357 -1.56 +1.62", "Mg12 0.744 -1.950 -2.968 +1.66 +1.29", "Mg13 2.969 -1.951 -0.746 +1.66 +1.29", "Mg14 2.958 0.282 -2.961 +1.66 +1.28", "O15 2.844 -1.833 -2.847 -1.66 +1.08", "O16 0.745 2.501 -0.744 -1.63 +0.25"]}, "references": {"B_Mg(+1)": "One B lies 0.91 Å from a 6-fold site of Mg, with 3 O at 1.41 Å and 3 Mg at 2.44 Å.", "Ti_Mg(+2)": "One Ti lies on a 6-fold site of Mg, with 6 O at 1.99 Å."}, "primitive_cell_Å": ["2.1019 -2.1019 0.0000", "-2.1019 0.0000 -2.1019", "2.1019 2.1019 0.0000"], "supercell_matrix": [[1, 4, 5], [-1, -2, 3], [3, -2, -1]], "nearest_image_Å": 12.6}, "run_times": ["r²SCAN relaxation in VASP, with core levels and a triplet's single point, 3 runs (160 atoms): 420 to 732 s each on 16 vCPUs (AMD EPYC, Intel Xeon).", "r²SCAN relaxation of the perfect cell in VASP, with core levels and Bader charges (160 atoms): 262 s on 16 vCPUs (AMD EPYC).", "r²SCAN single point in VASP, and its Bader charges in critic2, 4 runs (160 atoms): 145 to 300 s each on 16 vCPUs (AMD EPYC).", "r²SCAN single points without a core hole and with each, in VASP, from a semilocal warm-up, 4 runs (160 atoms): 268 to 715 s each on 16 vCPUs (AMD EPYC).", "HSE06 single point without a core hole, in VASP, from a semilocal warm-up, 4 runs (160 atoms): 462 to 834 s each on 16 vCPUs (AMD EPYC, Intel Xeon).", "HSE06 single point with a core hole, in VASP, from a semilocal warm-up, 6 runs (160 atoms): 473 to 6,256 s each on 16 vCPUs (AMD EPYC, Intel Xeon).", "PBEsol single points without a core hole and with each, in VASP, from a semilocal warm-up, 4 runs (160 atoms): 109 to 317 s each on 16 vCPUs (AMD EPYC, Intel Xeon).", "PBEsol single point without a core hole, in VASP, from a semilocal warm-up (160 atoms): 59 s on 16 vCPUs (AMD EPYC)."]}